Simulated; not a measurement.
{"formula": "Hf2ZrCu6", "space_group": "P6/mmm", "property": "vacancy", "of": {"defect": "Hf vacancy", "charge": 0}, "method": {"name": "r²SCAN supercell, relaxed in a fixed cell", "program": "dft", "known_error": "In 25 pure metals the vacancy's energy was 0.3 eV from the measured one on average and up to 1.1 eV off; no alloy or metallic compound was checked, and of magnetic compounds only two oxides, whose O vacancies were 0.3 and 0.9 eV too high."}, "notes": ["It is in a supercell of 54 atoms that repeats every 9.3 Å.", "In the compound the chemical potential of Hf is at most its element's, and wherever it is lower, the vacancy costs less by as much.", "The values leave out spin–orbit coupling."], "caution": "Some of these results are doubtful; see the notes after them.", "values": {"formation_energy_with_its_atom_put_in_its_element_eV": 2.76, "the_same_with_no_atom_moved_eV": 3.16, "element_as": "hcp Hf (space group P6_3/mmc)", "change_of_net_moment_muB": 0.0}, "structure": {"cell": {"a": 7.355, "c": 2.861}, "sites": [["Hf", "2c", "1/3", "2/3", 0], ["Zr", "1a", 0, 0, 0], ["Cu", "6k", 0.3347, 0, 0.5]], "relaxed_in": "r²SCAN", "starting_structure": "a calculated one from the Alexandria database"}, "ground_state": {"method": "r²SCAN", "program": "dft", "energy_above_hull_meV_per_atom": 39, "magnetic_order": "none"}, "notes_on_the_results": {"notes": ["The energy with no atom moved is rough, since it adds the gain by relaxing as found on the relaxation's coarser k-points.", "Relaxing moves the nearest atoms: 12 Cu by 0.04 Å inwards on average; 2 Hf by 0.27 Å inwards.", "The final run's finer k-points raised the vacancy's energy by 0.09 eV, which is included. A learned potential (PET-OMat) gave DFT its first guess. It also pushed the atoms around this vacancy to look for other minima, and the lowest that it reached in that way led DFT to a higher form. Also relaxed: the same site from a pushed guess, 0.05 eV higher (its largest move is Cu's 2.98 Å and its shortest new contact is Cu–Cu at 2.60 Å)."]}, "run_times": {"this_property": ["The learned potential PET-OMat, relaxations of a supercell with a vacancy (53 atoms, 1 defect position): 30 s on 16 vCPUs (AMD EPYC).", "r²SCAN relaxation in a fixed cell, 3 runs (3×3×3 k-mesh): from 53 s (53 atoms, 4 steps) to 3.1 min (53 atoms, 10 steps) on 16 vCPUs, summing to 5.9 min.", "r²SCAN single point, 8 runs: from 24 s (53 atoms, 3×3×3 k-mesh) to 20 min (53 atoms, 196 k-points) on 16 vCPUs, summing to 40 min.", "r²SCAN single point (9 atoms, 162 k-points): 16 s on 4 vCPUs (Intel Xeon).", "Together these used 12 vCPU-hours.", "Its runs, timed or not, include those on the perfect crystal, but not any shared ones behind its element's energy."]}}